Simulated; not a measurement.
{"formula": "CrNi4Ru", "space_group": "C2/m", "property": "Mössbauer parameters", "of": {"nucleus": "99Ru"}, "method": {"name": "r²SCAN", "program": "dft", "known_error": "In our tests its isomer shifts missed 11 measured ones by 0.06 mm/s on average, of a range of 1.9."}, "notes": ["The parameters are for atoms at rest. Velocities are for the γ ray of 89.4 keV. The coupling is eQVzz, for the excited level's tabulated quadrupole moment Q of +231 mb (Stone, IAEA, INDC(NDS)-0833, 2021).", "The hyperfine field rests on the calculated magnetic order, leaves out its orbital and dipolar parts, which can be as large, and isn't given as a value. In our tests on two oxides, with parallel spins, it was 0.9 and 2.9 times the measured one.", "The isomer shift is against Ru metal, from the density at the nucleus by a straight line that is fitted to the measured shifts of 11 sites. Four of those are complex ions, which we calculated in salts of our own choice. We haven't compared this nucleus's calculated couplings with measured ones.", "The gradients are those of the magnetic state, whose order, uneven filling of the orbitals or slight distortion can give a site a gradient or an asymmetry that the structure's symmetry forbids.", "The remaining notes are on the crystal's structure and ground state.", "r²SCAN puts the magnetic metals Cr, Fe and Co too low in energy beside many of their compounds, so one that has been made can seem unstable, most of all where that element is among its competing phases.", "r²SCAN can give a metal moments that are too large, or that the real one lacks, and can choose the wrong order."], "structure": {"cell": {"a": 4.382, "b": 7.511, "c": 4.381, "beta": 109.7}, "sites": [["Cr", "2a", 0, 0, 0], ["Ni", "4g", 0, 0.3333, 0], ["Ni", "4h", 0, 0.1682, 0.5], ["Ru", "2d", 0, 0.5, 0.5]], "relaxed_in": "r²SCAN", "starting_structure": "a calculated one from the Alexandria database"}, "values": {"sites": {"Ru": {"isomer_shift_mm_per_s": 0.09, "quadrupole_coupling_mm_per_s": -0.18, "Vzz_1e21_V_per_m2": -2.26, "asymmetry": 0.73, "Vzz_axis": "at 90° to its shortest bond (to Ni)", "contact_hyperfine_field_T": null}}}, "ground_state": {"method": "r²SCAN", "program": "dft", "energy_above_hull_meV_per_atom": 57, "magnetic_order": "antiferromagnetic"}, "notes_on_the_results": {"notes": ["At Ru the calculation gives a contact hyperfine field of size 3.7 T.", "By Löwdin's projections, Ru's d orbitals hold 7.39 electrons, and dxy + dx²−y² − (dxz + dyz)/2 − dz² is 0.00, with z along the axis of Vzz. These counts move charge from anions to cations, so they compare only between sites with like neighbours, and to about 0.03 electron. A positive imbalance makes Vzz more positive, but uneven p orbitals, which aren't counted, often outweigh it."]}, "run_times": {"this_property": ["r²SCAN single point with electric field gradients, 2 runs (12 atoms, spin-polarised): 1.8 min (720 k-points) and 3.2 min (1,440 k-points) on 16 vCPUs (AMD EPYC).", "r²SCAN single point (12 atoms, 720 k-points, spin-polarised): 2.1 min on 16 vCPUs (AMD EPYC).", "Together these used 1.9 vCPU-hours."]}}